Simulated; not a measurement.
{"material": "amorphous In₆₄Si₂₀Zn₁₆ oxide", "nominal_atomic_percent": {"In": 25.4, "O": 60.32, "Si": 7.94, "Zn": 6.35}, "how_its_cells_were_made": "The learned potential PET-MAD-S 1.6 cooled 6 melts of about 101 atoms (starting temperature 2900 to 3700 K) at 64 to 82 K/ps, with its pressure corrected to DFT's, to 45% of their starting temperature, and then to 300 K in a few ps. VASP, in r²SCAN+rVV10 without spin, then relaxed each glass's atoms and volume at 0 K. Springs kept the hot anions from pairing. So fast a quench leaves more disorder than a real glass has, and the composition may really crystallise or unmix.", "cell": "Number 1 of 6. One cell's values scatter about the glass's.", "atoms_in_the_cell": {"In": 26, "O": 61, "Si": 8, "Zn": 6}, "structure": {"method": "A learned potential's quench, last relaxed in r²SCAN+rVV10 by our DFT code.", "cubic_cell_side_angstrom": 10.909, "positions_angstrom": {"In": [[6.1, 0.31, 10.06], [1.76, 4.02, 2.36], [4.15, 4.46, 5.13], [2.27, 6.82, 10.86], [8.05, 5.92, 2.92], [4.34, 5.89, 8.0], [1.71, 10.39, 6.47], [10.15, 5.28, 0.57], [4.99, 8.61, 2.63], [7.65, 0.13, 2.22], [4.29, 8.37, 5.96], [9.69, 9.05, 8.12], [6.68, 8.06, 8.3], [7.04, 5.53, 5.83], [3.94, 0.92, 1.67], [1.93, 7.21, 3.23], [10.7, 4.52, 5.21], [9.94, 9.0, 3.43], [5.04, 0.34, 4.67], [4.24, 3.62, 10.6], [0.23, 10.17, 0.89], [8.65, 0.73, 5.92], [8.09, 8.44, 0.3], [3.58, 1.5, 7.91], [1.55, 4.37, 8.54], [7.02, 2.92, 0.94]], "O": [[6.59, 9.29, 1.57], [5.8, 1.19, 2.91], [5.53, 1.15, 8.26], [1.9, 0.32, 0.27], [7.44, 4.12, 7.44], [0.19, 3.4, 0.78], [4.42, 3.75, 7.26], [2.68, 2.82, 9.33], [3.56, 5.13, 3.15], [8.87, 1.4, 7.99], [8.74, 5.11, 4.74], [8.82, 7.58, 9.25], [2.51, 10.69, 8.63], [3.97, 6.98, 1.35], [4.22, 10.25, 10.72], [10.18, 1.82, 4.99], [0.1, 2.12, 9.14], [7.32, 7.51, 6.38], [6.12, 4.28, 4.45], [4.94, 6.2, 6.01], [5.34, 4.54, 1.25], [0.83, 6.52, 4.99], [3.34, 5.38, 9.77], [8.41, 4.39, 1.49], [6.38, 6.04, 8.91], [2.0, 3.9, 5.16], [8.45, 7.8, 4.19], [10.15, 10.49, 9.8], [6.74, 1.53, 5.64], [2.18, 5.95, 7.28], [3.97, 2.26, 4.89], [7.14, 9.5, 9.63], [9.1, 6.94, 1.37], [8.3, 10.26, 4.24], [10.76, 10.74, 7.41], [1.68, 1.58, 3.92], [3.81, 10.51, 6.15], [6.4, 3.62, 9.85], [10.65, 0.8, 2.46], [10.78, 7.43, 7.29], [0.55, 5.77, 9.85], [6.01, 6.56, 2.83], [10.86, 4.1, 3.26], [1.87, 8.79, 10.44], [5.16, 1.86, 0.29], [0.34, 10.32, 4.71], [7.71, 1.05, 0.27], [4.63, 8.02, 8.01], [1.28, 5.99, 1.62], [0.76, 8.71, 2.38], [2.89, 2.75, 1.26], [3.82, 10.32, 3.02], [3.67, 7.81, 4.05], [6.04, 9.2, 4.88], [9.24, 9.7, 1.51], [8.29, 9.65, 6.61], [2.12, 8.38, 6.37], [10.66, 4.45, 7.32], [1.94, 1.65, 6.57], [8.81, 4.73, 9.5], [8.17, 2.11, 2.76]], "Si": [[1.24, 7.05, 6.49], [10.26, 0.78, 8.69], [7.63, 8.83, 5.25], [0.19, 0.89, 4.01], [4.76, 5.75, 2.16], [7.24, 4.68, 9.01], [2.38, 2.33, 5.17], [2.72, 10.16, 10.14]], "Zn": [[6.81, 2.63, 3.97], [9.98, 6.12, 8.55], [9.83, 2.8, 2.22], [9.44, 3.25, 8.23], [6.13, 2.62, 7.15], [1.36, 2.19, 10.75]]}}, "density": {"method": "The volume that VASP's r²SCAN+rVV10 gave after the learned potential's quench.", "known_error": "It was 4% from the measured density (root mean square) in 45 oxide glasses and dense films.", "g_per_cm3": 5.86}, "thermal_conductivity": {"method": "Calculated by the harmonic theory of Allen and Feldman, in r²SCAN+rVV10 without spin, by our plane-wave PAW DFT code. That relaxed the cell's atoms again at its volume, to 0.003 eV/Å, and found its force constants by perturbation theory, at 500 eV and Γ. They were interpolated to 4×4×4 wavevectors, with the long-ranged forces of the Born charges. A mode's diffusivity sums its couplings to the others by the heat flux, and we gave that sum's delta function a Gaussian's standard deviation of 1.1 meV, which is four spacings of the lower half of the modes. The modes have Bose–Einstein statistics, and the structure is frozen at every temperature. Anharmonicity, the long free paths of sound waves, any electrons' heat and a film's interfaces are left out.", "known_error": "It usually reads low, and it failed its check on films. For about 55 bulk oxide glasses at room temperature, it gave a median 0.8 of the measured value, and 0.65 to 1.1 for eight in ten. About a quarter of those were measured as diffusivities, which we multiplied by our own heat capacities. For 19 oxide and nitride films the median was 0.8 too, but that range was 0.5 to 1.6, and it predicted the changes between one laboratory's films no better than assuming none. In–Zn and In–Ga–Zn oxides read 0.45 to 0.75, and no oxide of Hf or Zr could be checked. Other temperatures are nearly unchecked, and the cold values can be much lower still, as Si₃N₄'s was at 100 K.", "at_300_k_w_per_m_k": 0.653, "along_x_y_and_z_at_300_k_w_per_m_k": [0.659, 0.68, 0.621], "by_temperature_w_per_m_k": {"100 K": 0.386, "150 K": 0.497, "200 K": 0.57, "250 K": 0.619, "300 K": 0.653, "400 K": 0.695, "500 K": 0.718, "600 K": 0.732}}, "dielectric_response": {"method": "Perturbation theory in r²SCAN+rVV10 by our DFT code, on a shifted 2×2×2 mesh, with the ions' part from the harmonic modes at Γ. One soft mode can dominate that part in a cell.", "known_error": "These weren't themselves checked against measurements. In 356 oxide cells both constants were a median 2% above those of a method in VASP, whose static constant erred by about 25% against measured oxides. That one was 1.6 to 1.8 times too high for five of nine films with much La or Zr, and only 0.4 to 0.6 of the four highest measured constants, those of Nb₂O₅, SrTa₂O₆, LaLuO₃ and a bismuth borate.", "electronic_dielectric_constant": 3.89, "static_dielectric_constant": 14.0, "mean_born_charges_e": {"In": 3.23, "O": -2.01, "Si": 3.22, "Zn": 2.12}}, "run_times": ["r²SCAN+rVV10 relaxation, perturbation theory with a field and Allen–Feldman sums in our DFT code (101 atoms): 617 s on 16 vCPUs (AMD EPYC)."]}